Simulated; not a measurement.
{"formula": "C16H16O6", "space_group": "P-1", "property": "orbital make-up of the electronic states", "method": {"name": "r²SCAN+rVV10, with Löwdin's projections of the states", "program": "our DFT code", "known_error": "In our tests on 61 crystals, our DFT code and VASP agreed within 0.05 eV on a centre and 1 point on a share nine times in ten, but another choice of orbitals often changes a share by 10 to 60% of itself, and typically moves a centre by 0.1 eV, or by 0.3 for an early metal's d and 0.7 for a metal's p."}, "notes": ["Our DFT code projects the states on free atoms' orbitals, made orthogonal by Löwdin's method, and our own script averages over energy, so counts and shares are approximate.", "A shell's centre is the mean energy of the middle 80% of its filled states, over all its element's atoms, and its marks are the means around their 10% and 90% points. Its count includes its share of the bonds, so a formally empty shell has one too.", "What a shell has below the lowest energy that is counted, as in the 2s bands of N, O and F, is left out, so its count can be short.", "Energies are from the valence-band top, and states are counted down to −12 eV. A shell may have gaps between its marks, so its centre is a mean and needn't be a level. Weight in a distant band can pull a mark far out, and the centre too.", "The shares of the highest filled and the lowest empty state are means over any states that are degenerate with them. Those within 0.3 eV can differ, since a flatter band nearby can outweigh that state.", "The rest of the states lies in shells that aren't named, such as most elements' outer s, or in no orbital, as between the atoms.", "The remaining notes are on the crystal's structure and ground state.", "In a crystal of molecules, the gap in r²SCAN+rVV10 was typically 35 to 45% narrower than by G₀W₀ in our tests."], "values": {"filled_shells": {"C 2p": {"electrons_per_atom": 2.7, "centre_eV": -5.68, "lower_mark_eV": -9.6, "upper_mark_eV": -1.8}, "H 1s": {"electrons_per_atom": 0.7, "centre_eV": -6.03, "lower_mark_eV": -9.6, "upper_mark_eV": -3.3}, "O 2p": {"electrons_per_atom": 4.3, "centre_eV": -4.9, "lower_mark_eV": -8.7, "upper_mark_eV": -1.9}}, "shares_within_0.3_eV_of_the_valence_band_top_percent": {"C 2p": 82, "O 2p": 15, "H 1s": 2, "the rest": 1}, "shares_within_0.3_eV_of_the_conduction_band_bottom_percent": {"C 2p": 87, "O 2p": 6, "H 1s": 2, "the rest": 5}, "shares_of_the_highest_filled_state_percent": {"C 2p": 80, "O 2p": 18, "H 1s": 1, "the rest": 1}, "shares_of_the_lowest_empty_state_percent": {"C 2p": 86, "O 2p": 7, "H 1s": 1, "the rest": 6}}, "structure": {"cell": {"a": 6.78, "b": 7.298, "c": 7.922, "alpha": 67.8, "beta": 73.83, "gamma": 73.55}, "sites": [["C", "2i", 0.0057, 0.2664, 0.4056], ["C", "2i", 0.1805, 0.4699, 0.1288], ["C", "2i", 0.2446, 0.6724, 0.0424], ["C", "2i", 0.3426, 0.0428, 0.8159], ["C", "2i", 0.3883, 0.8823, 0.7507], ["C", "2i", 0.3816, 0.2324, 0.6922], ["C", "2i", 0.4679, 0.26, 0.5082], ["C", "2i", 0.4797, 0.9035, 0.5607], ["H", "2i", 0.0593, 0.7267, 0.4547], ["H", "2i", 0.115, 0.7357, 0.6595], ["H", "2i", 0.1008, 0.7883, 0.0471], ["H", "2i", 0.1319, 0.1348, 0.4065], ["H", "2i", 0.28, 0.0278, 0.9607], ["H", "2i", 0.3437, 0.6838, 0.125], ["H", "2i", 0.339, 0.3559, 0.7478], ["H", "2i", 0.5059, 0.5932, 0.5862], ["O", "2i", 0.0867, 0.4486, 0.3048], ["O", "2i", 0.2056, 0.3477, 0.0523], ["O", "2i", 0.3514, 0.6942, 0.8578]], "relaxed_in": "r²SCAN+rVV10", "starting_structure": "a measured one from the Crystallography Open Database"}, "ground_state": {"method": "r²SCAN+rVV10", "program": "our DFT code", "energy_above_hull_meV_per_atom": 226, "magnetic_order": "none"}, "notes_on_the_results": {"notes": ["The remaining notes are on the crystal's structure and ground state.", "Its volume ends 8% smaller than in the measured structure from which it began. The calculation leaves out thermal and zero-point expansion."]}, "run_times": {"this_property": ["Our DFT code, r²SCAN+rVV10 single point with density of states (38 atoms, 4×4×4 k-mesh, 648-point k-mesh for the density of states): 57 s on 16 vCPUs (AMD EPYC)."]}}